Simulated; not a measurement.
{"material": "amorphous Al₂Be₂O₅ on 4H-SiC", "family": "amorphous insulators on GaN and silicon carbide", "design": {"channel": "4H-SiC", "host": "Al", "guest": "Be", "share": 0.5, "nitrogen": 0}, "what": "one periodic stack of amorphous Al₂Be₂O₅ and 4H-SiC(0001), with two interfaces", "formula": "Al28Be28C120H24O82Si120", "method": "Quenched from the melt with the learned potential PET-MAD, and partly relaxed in r²SCAN with the channel's inner planes held. The barriers use this stack's line-up, HSE06 edges for the channel, and dielectric-dependent PBE0 edges for the vibrating glass. The channel is two mirrored halves, whose backs are capped with hydrogen and face each other across a gap.", "check_against_measurements": {"summary": "Barriers for holes were compared with 18 photoemission values from three groups, mostly of simple oxides on GaN. A change of insulator within one group's values was 0.63 eV off, against 1.03 eV for predicting no change, but among the metal oxides alone it was hardly better than predicting no change. Barriers for electrons failed the same check (1.6 eV off, no better than no change), and oxynitrides, the interface's own dipole and the other properties are unchecked.", "properties": {"barrier for holes": {"bar": "missed, with an error in a change of 0.63 eV, where 0.5 was allowed and predicting no change gives 1.03", "least_change_taken_as_resolved": "0.65 eV"}}, "failed": {"barrier for electrons": "an error in a change of 1.63 eV, against a bar of 0.50 and 1.60 for predicting no change"}}, "known_limit": "Against 12 measured cases on GaN and SiC, ten of this method's conduction edges were within about 0.8 eV, as often high as low. MgO's was about 3 eV too low, and that of an oxide of Al and Ti 1.5 eV too high. So a change in the barrier for electrons between insulators was no better than predicting none.", "caveats": ["By our own rule, a cell is partly crystallised if its cations' strongest Bragg peak is over half a perfect crystal's. Glassy ones have 0.15 to 0.4 of it, and some lie between.", "The hybrid's gaps of these glasses can miss those of real films by about 2 eV either way. Silica's is 9.9 eV against a measured 8.9 (Afanas'ev and Stesmans, 2000), and MgO's barriers on GaN are 2.3 eV for holes and 0.1 for electrons, against a measured 1.2 and 2.8 (Supardan and colleagues, 2019)."], "against_photoemission": "This very pair wasn't compared. In the check's Al₂O₃ on 4H-SiC, the insulator's conduction edge over the channel's valence edge is 0.82 eV below one group's measured value, and the barrier for holes is 0.71 eV above one group's measured value. In the check's Al₂Hf₂O₇ on 4H-SiC, the insulator's conduction edge over the channel's valence edge is 0.24 eV below one group's measured value, and the barrier for holes is 1.01 eV above one group's measured value. This design may miss by another amount.", "quench_ps": 13.8, "partly_crystallised": false, "strongest_bragg_peak_of_the_cations": 0.2, "barriers_ev": {"electrons": 1.289, "holes": 3.244}, "r2scan_gap_at_one_k_point_ev": 2.433, "largest_force_left_ev_angstrom": 0.129, "structure_from_learned_potential": {"lattice_angstrom": [[9.228, 5.328, 0.0], [-9.228, 5.328, 0.0], [0.0, 0.0, 43.808]], "sites_fractional": [["Si", 0.0002, 0.499, 0.6263], ["Si", 0.1742, 0.8396, 0.6282], ["Si", 0.9976, 0.9989, 0.6268], ["Si", 0.1662, 0.3342, 0.6232], ["Si", 0.3312, 0.6635, 0.6253], ["Si", 0.3373, 0.1704, 0.6258], ["Si", 0.5001, 0.4992, 0.6252], ["Si", 0.6609, 0.8247, 0.6262], ["Si", 0.5127, 0.0006, 0.6254], ["Si", 0.6686, 0.3295, 0.6255], ["Si", 0.8396, 0.6645, 0.6276], ["Si", 0.837, 0.1694, 0.6259], ["C", 0.1662, 0.6691, 0.6126], ["C", 0.3409, 0.0036, 0.6129], ["C", 0.167, 0.1652, 0.6118], ["C", 0.335, 0.4996, 0.6102], ["C", 0.4984, 0.8292, 0.6109], ["C", 0.502, 0.3342, 0.6115], ["C", 0.6704, 0.664, 0.6123], ["C", 0.8299, 0.9972, 0.6127], ["C", 0.6718, 0.1671, 0.6099], ["C", 0.8347, 0.4988, 0.6117], ["C", 0.0042, 0.8346, 0.6129], ["C", 0.0004, 0.334, 0.6103], ["Si", 0.1662, 0.6675, 0.5687], ["Si", 0.3346, 0.0005, 0.5688], ["Si", 0.1666, 0.166, 0.5682], ["Si", 0.3339, 0.5002, 0.5676], ["Si", 0.4997, 0.8327, 0.568], ["Si", 0.5002, 0.3334, 0.5682], ["Si", 0.6676, 0.6662, 0.5686], ["Si", 0.8323, 0.9994, 0.5687], ["Si", 0.6677, 0.1667, 0.5677], ["Si", 0.8336, 0.5, 0.5685], ["Si", 0.0008, 0.8333, 0.569], ["Si", 0.9993, 0.3335, 0.5677], ["C", 0.1667, 0.5, 0.5538], ["C", 0.3333, 0.8333, 0.5538], ["C", 0.1667, 1.0, 0.5538], ["C", 0.3333, 0.3333, 0.5538], ["C", 0.5, 0.6667, 0.5538], ["C", 0.5, 0.1667, 0.5538], ["C", 0.6667, 0.5, 0.5538], ["C", 0.8333, 0.8333, 0.5538], ["C", 0.6667, 1.0, 0.5538], ["C", 0.8333, 0.3333, 0.5538], ["C", 0.0, 0.6667, 0.5538], ["C", 0.0, 0.1667, 0.5538], ["Si", 0.1667, 0.5, 0.5106], ["Si", 0.3333, 0.8333, 0.5106], ["Si", 0.1667, 1.0, 0.5106], ["Si", 0.3333, 0.3333, 0.5106], ["Si", 0.5, 0.6667, 0.5106], ["Si", 0.5, 0.1667, 0.5106], ["Si", 0.6667, 0.5, 0.5106], ["Si", 0.8333, 0.8333, 0.5106], ["Si", 0.6667, 1.0, 0.5106], ["Si", 0.8333, 0.3333, 0.5106], ["Si", 0.0, 0.6667, 0.5106], ["Si", 0.0, 0.1667, 0.5106], ["C", 0.1667, 0.6667, 0.4962], ["C", 0.3333, 0.0, 0.4962], ["C", 0.1667, 0.1667, 0.4962], ["C", 0.3333, 0.5, 0.4962], ["C", 0.5, 0.8333, 0.4962], ["C", 0.5, 0.3333, 0.4962], ["C", 0.6667, 0.6667, 0.4962], ["C", 0.8333, 0.0, 0.4962], ["C", 0.6667, 0.1667, 0.4962], ["C", 0.8333, 0.5, 0.4962], ["C", 0.0, 0.8333, 0.4962], ["C", 0.0, 0.3333, 0.4962], ["Si", 0.1667, 0.6667, 0.4531], ["Si", 0.3333, 0.0, 0.4531], ["Si", 0.1667, 0.1667, 0.4531], ["Si", 0.3333, 0.5, 0.4531], ["Si", 0.5, 0.8333, 0.4531], ["Si", 0.5, 0.3333, 0.4531], ["Si", 0.6667, 0.6667, 0.4531], ["Si", 0.8333, 0.0, 0.4531], ["Si", 0.6667, 0.1667, 0.4531], ["Si", 0.8333, 0.5, 0.4531], ["Si", 0.0, 0.8333, 0.4531], ["Si", 0.0, 0.3333, 0.4531], ["C", 1.0, 0.5, 0.4389], ["C", 0.1667, 0.8333, 0.4389], ["C", 0.0, 0.0, 0.4389], ["C", 0.1667, 0.3333, 0.4389], ["C", 0.3333, 0.6667, 0.4389], ["C", 0.3333, 0.1667, 0.4389], ["C", 0.5, 0.5, 0.4389], ["C", 0.6667, 0.8333, 0.4389], ["C", 0.5, 1.0, 0.4389], ["C", 0.6667, 0.3333, 0.4389], ["C", 0.8333, 0.6667, 0.4389], ["C", 0.8333, 0.1667, 0.4389], ["Si", 1.0, 0.5, 0.3957], ["Si", 0.1667, 0.8333, 0.3957], ["Si", 0.0, 0.0, 0.3957], ["Si", 0.1667, 0.3333, 0.3957], ["Si", 0.3333, 0.6667, 0.3957], ["Si", 0.3333, 0.1667, 0.3957], ["Si", 0.5, 0.5, 0.3957], ["Si", 0.6667, 0.8333, 0.3957], ["Si", 0.5, 1.0, 0.3957], ["Si", 0.6667, 0.3333, 0.3957], ["Si", 0.8333, 0.6667, 0.3957], ["Si", 0.8333, 0.1667, 0.3957], ["C", 0.1667, 0.6667, 0.3813], ["C", 0.3333, 0.0, 0.3813], ["C", 0.1667, 0.1667, 0.3813], ["C", 0.3333, 0.5, 0.3813], ["C", 0.5, 0.8333, 0.3813], ["C", 0.5, 0.3333, 0.3813], ["C", 0.6667, 0.6667, 0.3813], ["C", 0.8333, 0.0, 0.3813], ["C", 0.6667, 0.1667, 0.3813], ["C", 0.8333, 0.5, 0.3813], ["C", 0.0, 0.8333, 0.3813], ["C", 0.0, 0.3333, 0.3813], ["H", 0.1667, 0.6667, 0.3568], ["H", 0.3333, 0.0, 0.3568], ["H", 0.1667, 0.1667, 0.3568], ["H", 0.3333, 0.5, 0.3568], ["H", 0.5, 0.8333, 0.3568], ["H", 0.5, 0.3333, 0.3568], ["H", 0.6667, 0.6667, 0.3568], ["H", 0.8333, 0.0, 0.3568], ["H", 0.6667, 0.1667, 0.3568], ["H", 0.8333, 0.5, 0.3568], ["H", 0.0, 0.8333, 0.3568], ["H", 0.0, 0.3333, 0.3568], ["Si", 0.9992, 0.5092, 0.9995], ["Si", 0.1631, 0.8389, 0.0021], ["Si", 0.9949, 0.004, 0.0002], ["Si", 0.1618, 0.338, 0.9996], ["Si", 0.3251, 0.6702, 0.9983], ["Si", 0.333, 0.1713, 0.0026], ["Si", 0.486, 0.4974, 0.9994], ["Si", 0.6622, 0.8392, 0.9986], ["Si", 0.4977, 0.0022, 0.0002], ["Si", 0.6629, 0.3441, 0.9989], ["Si", 0.8294, 0.6693, 0.0011], ["Si", 0.8348, 0.1757, 0.9994], ["C", 0.164, 0.6732, 0.0149], ["C", 0.3313, 0.0033, 0.0153], ["C", 0.164, 0.1707, 0.0138], ["C", 0.327, 0.5044, 0.0139], ["C", 0.4952, 0.8347, 0.0137], ["C", 0.4973, 0.3383, 0.0152], ["C", 0.6596, 0.6672, 0.0122], ["C", 0.8297, 0.0044, 0.0141], ["C", 0.6644, 0.1739, 0.0124], ["C", 0.8302, 0.5035, 0.0141], ["C", 0.9951, 0.8362, 0.0149], ["C", 0.9995, 0.3413, 0.0144], ["Si", 0.1666, 0.6676, 0.0576], ["Si", 0.3332, 0.0002, 0.0581], ["Si", 0.1659, 0.1676, 0.0575], ["Si", 0.3323, 0.501, 0.0572], ["Si", 0.4991, 0.8333, 0.057], ["Si", 0.5, 0.3345, 0.0579], ["Si", 0.665, 0.6666, 0.0568], ["Si", 0.8325, 0.0007, 0.0572], ["Si", 0.6665, 0.1683, 0.0567], ["Si", 0.8327, 0.5, 0.0574], ["Si", 0.999, 0.8335, 0.058], ["Si", 0.0003, 0.3349, 0.0573], ["C", 0.1667, 0.5, 0.0717], ["C", 0.3333, 0.8333, 0.0717], ["C", 0.1667, 1.0, 0.0717], ["C", 0.3333, 0.3333, 0.0717], ["C", 0.5, 0.6667, 0.0717], ["C", 0.5, 0.1667, 0.0717], ["C", 0.6667, 0.5, 0.0717], ["C", 0.8333, 0.8333, 0.0717], ["C", 0.6667, 1.0, 0.0717], ["C", 0.8333, 0.3333, 0.0717], ["C", 0.0, 0.6667, 0.0717], ["C", 0.0, 0.1667, 0.0717], ["Si", 0.1667, 0.5, 0.115], ["Si", 0.3333, 0.8333, 0.115], ["Si", 0.1667, 1.0, 0.115], ["Si", 0.3333, 0.3333, 0.115], ["Si", 0.5, 0.6667, 0.115], ["Si", 0.5, 0.1667, 0.115], ["Si", 0.6667, 0.5, 0.115], ["Si", 0.8333, 0.8333, 0.115], ["Si", 0.6667, 1.0, 0.115], ["Si", 0.8333, 0.3333, 0.115], ["Si", 0.0, 0.6667, 0.115], ["Si", 0.0, 0.1667, 0.115], ["C", 0.1667, 0.6667, 0.1293], ["C", 0.3333, 0.0, 0.1293], ["C", 0.1667, 0.1667, 0.1293], ["C", 0.3333, 0.5, 0.1293], ["C", 0.5, 0.8333, 0.1293], ["C", 0.5, 0.3333, 0.1293], ["C", 0.6667, 0.6667, 0.1293], ["C", 0.8333, 0.0, 0.1293], ["C", 0.6667, 0.1667, 0.1293], ["C", 0.8333, 0.5, 0.1293], ["C", 0.0, 0.8333, 0.1293], ["C", 0.0, 0.3333, 0.1293], ["Si", 0.1667, 0.6667, 0.1724], ["Si", 0.3333, 0.0, 0.1724], ["Si", 0.1667, 0.1667, 0.1724], ["Si", 0.3333, 0.5, 0.1724], ["Si", 0.5, 0.8333, 0.1724], ["Si", 0.5, 0.3333, 0.1724], ["Si", 0.6667, 0.6667, 0.1724], ["Si", 0.8333, 0.0, 0.1724], ["Si", 0.6667, 0.1667, 0.1724], ["Si", 0.8333, 0.5, 0.1724], ["Si", 0.0, 0.8333, 0.1724], ["Si", 0.0, 0.3333, 0.1724], ["C", 1.0, 0.5, 0.1867], ["C", 0.1667, 0.8333, 0.1867], ["C", 0.0, 0.0, 0.1867], ["C", 0.1667, 0.3333, 0.1867], ["C", 0.3333, 0.6667, 0.1867], ["C", 0.3333, 0.1667, 0.1867], ["C", 0.5, 0.5, 0.1867], ["C", 0.6667, 0.8333, 0.1867], ["C", 0.5, 1.0, 0.1867], ["C", 0.6667, 0.3333, 0.1867], ["C", 0.8333, 0.6667, 0.1867], ["C", 0.8333, 0.1667, 0.1867], ["Si", 1.0, 0.5, 0.2299], ["Si", 0.1667, 0.8333, 0.2299], ["Si", 0.0, 0.0, 0.2299], ["Si", 0.1667, 0.3333, 0.2299], ["Si", 0.3333, 0.6667, 0.2299], ["Si", 0.3333, 0.1667, 0.2299], ["Si", 0.5, 0.5, 0.2299], ["Si", 0.6667, 0.8333, 0.2299], ["Si", 0.5, 1.0, 0.2299], ["Si", 0.6667, 0.3333, 0.2299], ["Si", 0.8333, 0.6667, 0.2299], ["Si", 0.8333, 0.1667, 0.2299], ["C", 0.1667, 0.6667, 0.2443], ["C", 0.3333, 0.0, 0.2443], ["C", 0.1667, 0.1667, 0.2443], ["C", 0.3333, 0.5, 0.2443], ["C", 0.5, 0.8333, 0.2443], ["C", 0.5, 0.3333, 0.2443], ["C", 0.6667, 0.6667, 0.2443], ["C", 0.8333, 0.0, 0.2443], ["C", 0.6667, 0.1667, 0.2443], ["C", 0.8333, 0.5, 0.2443], ["C", 0.0, 0.8333, 0.2443], ["C", 0.0, 0.3333, 0.2443], ["H", 0.1667, 0.6667, 0.2687], ["H", 0.3333, 0.0, 0.2687], ["H", 0.1667, 0.1667, 0.2687], ["H", 0.3333, 0.5, 0.2687], ["H", 0.5, 0.8333, 0.2687], ["H", 0.5, 0.3333, 0.2687], ["H", 0.6667, 0.6667, 0.2687], ["H", 0.8333, 0.0, 0.2687], ["H", 0.6667, 0.1667, 0.2687], ["H", 0.8333, 0.5, 0.2687], ["H", 0.0, 0.8333, 0.2687], ["H", 0.0, 0.3333, 0.2687], ["Be", 0.9893, 0.1463, 0.7942], ["O", 0.1553, 0.3331, 0.9615], ["O", 0.0275, 0.1885, 0.7112], ["Be", 0.9456, 0.8579, 0.8744], ["O", 0.5523, 0.0078, 0.8005], ["O", 0.7294, 0.9379, 0.7124], ["O", 0.0286, 0.4031, 0.9148], ["Al", 0.8457, 0.6456, 0.8406], ["O", 0.5346, 0.9459, 0.9035], ["Be", 0.0596, 0.7472, 0.8898], ["O", 0.8957, 0.2987, 0.8223], ["Be", 0.9579, 0.4593, 0.8339], ["Al", 0.2938, 0.3751, 0.931], ["O", 0.0202, 0.7701, 0.8561], ["O", 0.8228, 0.0499, 0.8009], ["O", 0.8462, 0.1871, 0.6641], ["Al", 0.5849, 0.8868, 0.8671], ["O", 0.4977, 0.5493, 0.8653], ["O", 0.8265, 0.4769, 0.8456], ["Be", 0.6815, 0.6732, 0.8935], ["O", 0.7626, 0.2759, 0.7646], ["Al", 0.9055, 0.5171, 0.6967], ["Al", 0.9307, 0.3537, 0.7823], ["O", 0.207, 0.4528, 0.7099], ["O", 0.6313, 0.792, 0.6631], ["O", 0.4669, 0.3766, 0.7148], ["Al", 0.2673, 0.1801, 0.8172], ["O", 0.4851, 0.4902, 0.6636], ["Al", 0.4101, 0.1392, 0.8782], ["Be", 0.8186, 0.1368, 0.8292], ["O", 0.3937, 0.3715, 0.8129], ["O", 0.0373, 0.2781, 0.771], ["Be", 0.4424, 0.6343, 0.8883], ["O", 0.4796, 0.9964, 0.963], ["O", 0.124, 0.8554, 0.7631], ["O", 0.8329, 0.06, 0.9151], ["Al", 0.6569, 0.9254, 0.9278], ["Be", 0.6862, 0.6411, 0.779], ["Al", 0.6486, 0.9006, 0.7976], ["Be", 0.4169, 0.3736, 0.7479], ["Al", 0.1448, 0.4443, 0.8832], ["O", 0.4212, 0.3211, 0.9153], ["O", 0.2366, 0.9985, 0.715], ["O", 0.9713, 0.0153, 0.8707], ["Be", 0.6266, 0.6721, 0.8413], ["Al", 0.1548, 0.298, 0.7401], ["O", 0.2647, 0.7778, 0.8092], ["Al", 0.2641, 0.6523, 0.8352], ["Al", 0.2696, 0.0508, 0.7552], ["O", 0.9278, 0.8788, 0.718], ["Al", 0.9124, 0.0154, 0.6978], ["O", 0.006, 0.5332, 0.963], ["O", 0.3555, 0.1736, 0.9645], ["O", 0.176, 0.7191, 0.9069], ["O", 0.3224, 0.6461, 0.6621], ["Be", 0.6694, 0.3476, 0.8433], ["Al", 0.3287, 0.6044, 0.7325], ["Be", 0.8699, 0.7303, 0.6966], ["Al", 0.1448, 0.7079, 0.7761], ["O", 0.7458, 0.0578, 0.8595], ["O", 0.842, 0.6757, 0.9623], ["O", 0.3839, 0.7378, 0.868], ["O", 0.6518, 0.16, 0.7107], ["Be", 0.5031, 0.0588, 0.7229], ["O", 0.9924, 0.0016, 0.6637], ["Be", 0.3456, 0.4698, 0.7929], ["O", 0.2766, 0.1499, 0.8578], ["Al", 0.9921, 0.8418, 0.9468], ["O", 0.831, 0.727, 0.7624], ["O", 0.3295, 0.0141, 0.9092], ["Be", 0.6334, 0.4859, 0.7244], ["Be", 0.7332, 0.5338, 0.9431], ["O", 0.6569, 0.8463, 0.9619], ["Al", 0.5531, 0.8717, 0.6917], ["O", 0.2606, 0.2162, 0.7544], ["O", 0.8525, 0.1902, 0.9632], ["Be", 0.7632, 0.3055, 0.7277], ["Be", 0.441, 0.3387, 0.6817], ["Al", 0.3361, 0.011, 0.9485], ["O", 0.3269, 0.4728, 0.7586], ["O", 0.3388, 0.1812, 0.6645], ["O", 0.4605, 0.1074, 0.7529], ["O", 0.4032, 0.9855, 0.857], ["O", 0.5722, 0.4721, 0.7661], ["O", 0.0176, 0.5404, 0.7932], ["Al", 0.0091, 0.3225, 0.6876], ["Be", 0.563, 0.4222, 0.8007], ["O", 0.9975, 0.4878, 0.664], ["Be", 0.4816, 0.3301, 0.9495], ["O", 0.6847, 0.5981, 0.8157], ["O", 0.6494, 0.3809, 0.9612], ["O", 0.0096, 0.6985, 0.7127], ["O", 0.6027, 0.8038, 0.8326], ["Al", 0.1466, 0.578, 0.9363], ["O", 0.231, 0.6914, 0.743], ["O", 0.7752, 0.7323, 0.8643], ["O", 0.3335, 0.5568, 0.8182], ["O", 0.4497, 0.4562, 0.9623], ["O", 0.1637, 0.8654, 0.9632], ["O", 0.8542, 0.6566, 0.6646], ["O", 0.1603, 0.3501, 0.6604], ["O", 0.5962, 0.2964, 0.8113], ["O", 0.2995, 0.6593, 0.9616], ["O", 0.2052, 0.354, 0.8591], ["Al", 0.3501, 0.8655, 0.8921], ["O", 0.4822, 0.6895, 0.7097], ["O", 0.5735, 0.3035, 0.8727], ["O", 0.6626, 0.3059, 0.6619], ["O", 0.6942, 0.65, 0.7089], ["O", 0.561, 0.0071, 0.6615], ["O", 0.9936, 0.9914, 0.963], ["O", 0.985, 0.8171, 0.9082], ["O", 0.0932, 0.1376, 0.815], ["Al", 0.5945, 0.1803, 0.7816], ["Be", 0.2697, 0.4968, 0.6767], ["Be", 0.5729, 0.6444, 0.686], ["Al", 0.9808, 0.2242, 0.934], ["Al", 0.2156, 0.8179, 0.7105], ["Be", 0.2427, 0.028, 0.6812], ["O", 0.6276, 0.7718, 0.7701], ["O", 0.4156, 0.9004, 0.71], ["Al", 0.3801, 0.962, 0.8171], ["Be", 0.5545, 0.4141, 0.8939], ["O", 0.1028, 0.537, 0.8545], ["O", 0.3127, 0.0626, 0.7995], ["Be", 0.8529, 0.0455, 0.8813], ["Be", 0.3589, 0.4533, 0.8422], ["Be", 0.9744, 0.7935, 0.7439], ["O", 0.7469, 0.4445, 0.7189], ["O", 0.1325, 0.2278, 0.9112], ["O", 0.1981, 0.8711, 0.6659], ["O", 0.9296, 0.3797, 0.7155], ["Al", 0.7373, 0.7975, 0.736], ["O", 0.68, 0.5482, 0.9116], ["Al", 0.138, 0.1749, 0.8723], ["O", 0.3054, 0.5287, 0.9089], ["O", 0.6095, 0.7698, 0.8995], ["Be", 0.6738, 0.173, 0.6761]]}, "structure_after_r2scan": {"lattice_angstrom": [[9.228, 5.328, 0.0], [-9.228, 5.328, 0.0], [0.0, 0.0, 43.808]], "sites_fractional": [["Si", 0.9997, 0.4971, 0.6266], ["Si", 0.1752, 0.8373, 0.6278], ["Si", 0.9975, 0.9968, 0.6261], ["Si", 0.1665, 0.332, 0.623], ["Si", 0.3312, 0.6608, 0.6257], ["Si", 0.3363, 0.1666, 0.6254], ["Si", 0.5025, 0.4975, 0.6249], ["Si", 0.6623, 0.8231, 0.6257], ["Si", 0.512, 0.9978, 0.6254], ["Si", 0.6633, 0.3275, 0.6254], ["Si", 0.8411, 0.6656, 0.6268], ["Si", 0.8369, 0.1682, 0.6254], ["C", 0.1663, 0.6664, 0.6127], ["C", 0.3412, 0.0011, 0.6124], ["C", 0.1667, 0.1635, 0.6117], ["C", 0.3359, 0.4979, 0.6105], ["C", 0.4983, 0.8268, 0.611], ["C", 0.5, 0.3317, 0.6107], ["C", 0.6714, 0.6633, 0.6116], ["C", 0.8301, 0.9962, 0.6123], ["C", 0.6711, 0.1668, 0.6103], ["C", 0.833, 0.4961, 0.6122], ["C", 0.0058, 0.8343, 0.6123], ["C", 0.0011, 0.3331, 0.6102], ["Si", 0.1662, 0.6669, 0.5689], ["Si", 0.3348, 0.0001, 0.5687], ["Si", 0.1666, 0.1657, 0.5683], ["Si", 0.3341, 0.5, 0.5678], ["Si", 0.4993, 0.8321, 0.5682], ["Si", 0.4998, 0.333, 0.5679], ["Si", 0.6678, 0.666, 0.5684], ["Si", 0.8322, 0.9991, 0.5686], ["Si", 0.6676, 0.1669, 0.5679], ["Si", 0.8332, 0.4992, 0.5687], ["Si", 0.0013, 0.8334, 0.5688], ["Si", 0.9995, 0.3334, 0.5677], ["C", 0.1667, 0.5, 0.5538], ["C", 0.3333, 0.8333, 0.5538], ["C", 0.1667, 1.0, 0.5538], ["C", 0.3333, 0.3333, 0.5538], ["C", 0.5, 0.6667, 0.5538], ["C", 0.5, 0.1667, 0.5538], ["C", 0.6667, 0.5, 0.5538], ["C", 0.8333, 0.8333, 0.5538], ["C", 0.6667, 1.0, 0.5538], ["C", 0.8333, 0.3333, 0.5538], ["C", 0.0, 0.6667, 0.5538], ["C", 0.0, 0.1667, 0.5538], ["Si", 0.1667, 0.5, 0.5106], ["Si", 0.3333, 0.8333, 0.5106], ["Si", 0.1667, 1.0, 0.5106], ["Si", 0.3333, 0.3333, 0.5106], ["Si", 0.5, 0.6667, 0.5106], ["Si", 0.5, 0.1667, 0.5106], ["Si", 0.6667, 0.5, 0.5106], ["Si", 0.8333, 0.8333, 0.5106], ["Si", 0.6667, 1.0, 0.5106], ["Si", 0.8333, 0.3333, 0.5106], ["Si", 0.0, 0.6667, 0.5106], ["Si", 0.0, 0.1667, 0.5106], ["C", 0.1667, 0.6667, 0.4962], ["C", 0.3333, 0.0, 0.4962], ["C", 0.1667, 0.1667, 0.4962], ["C", 0.3333, 0.5, 0.4962], ["C", 0.5, 0.8333, 0.4962], ["C", 0.5, 0.3333, 0.4962], ["C", 0.6667, 0.6667, 0.4962], ["C", 0.8333, 0.0, 0.4962], ["C", 0.6667, 0.1667, 0.4962], ["C", 0.8333, 0.5, 0.4962], ["C", 0.0, 0.8333, 0.4962], ["C", 0.0, 0.3333, 0.4962], ["Si", 0.1667, 0.6667, 0.4531], ["Si", 0.3333, 0.0, 0.4531], ["Si", 0.1667, 0.1667, 0.4531], ["Si", 0.3333, 0.5, 0.4531], ["Si", 0.5, 0.8333, 0.4531], ["Si", 0.5, 0.3333, 0.4531], ["Si", 0.6667, 0.6667, 0.4531], ["Si", 0.8333, 0.0, 0.4531], ["Si", 0.6667, 0.1667, 0.4531], ["Si", 0.8333, 0.5, 0.4531], ["Si", 0.0, 0.8333, 0.4531], ["Si", 0.0, 0.3333, 0.4531], ["C", 1.0, 0.5, 0.4389], ["C", 0.1667, 0.8333, 0.4389], ["C", 0.0, 0.0, 0.4389], ["C", 0.1667, 0.3333, 0.4389], ["C", 0.3333, 0.6667, 0.4389], ["C", 0.3333, 0.1667, 0.4389], ["C", 0.5, 0.5, 0.4389], ["C", 0.6667, 0.8333, 0.4389], ["C", 0.5, 1.0, 0.4389], ["C", 0.6667, 0.3333, 0.4389], ["C", 0.8333, 0.6667, 0.4389], ["C", 0.8333, 0.1667, 0.4389], ["Si", 1.0, 0.5, 0.3957], ["Si", 0.1667, 0.8333, 0.3957], ["Si", 0.0, 0.0, 0.3957], ["Si", 0.1667, 0.3333, 0.3957], ["Si", 0.3333, 0.6667, 0.3957], ["Si", 0.3333, 0.1667, 0.3957], ["Si", 0.5, 0.5, 0.3957], ["Si", 0.6667, 0.8333, 0.3957], ["Si", 0.5, 1.0, 0.3957], ["Si", 0.6667, 0.3333, 0.3957], ["Si", 0.8333, 0.6667, 0.3957], ["Si", 0.8333, 0.1667, 0.3957], ["C", 0.1667, 0.6667, 0.3813], ["C", 0.3333, 0.0, 0.3813], ["C", 0.1667, 0.1667, 0.3813], ["C", 0.3333, 0.5, 0.3813], ["C", 0.5, 0.8333, 0.3813], ["C", 0.5, 0.3333, 0.3813], ["C", 0.6667, 0.6667, 0.3813], ["C", 0.8333, 0.0, 0.3813], ["C", 0.6667, 0.1667, 0.3813], ["C", 0.8333, 0.5, 0.3813], ["C", 0.0, 0.8333, 0.3813], ["C", 0.0, 0.3333, 0.3813], ["H", 0.1667, 0.6667, 0.3568], ["H", 0.3333, 0.0, 0.3568], ["H", 0.1667, 0.1667, 0.3568], ["H", 0.3333, 0.5, 0.3568], ["H", 0.5, 0.8333, 0.3568], ["H", 0.5, 0.3333, 0.3568], ["H", 0.6667, 0.6667, 0.3568], ["H", 0.8333, 0.0, 0.3568], ["H", 0.6667, 0.1667, 0.3568], ["H", 0.8333, 0.5, 0.3568], ["H", 0.0, 0.8333, 0.3568], ["H", 0.0, 0.3333, 0.3568], ["Si", 0.0001, 0.5058, 0.9992], ["Si", 0.165, 0.8367, 0.002], ["Si", 0.9961, 0.0008, 0.0001], ["Si", 0.1641, 0.3353, 0.9998], ["Si", 0.3265, 0.6667, 0.9982], ["Si", 0.334, 0.168, 0.0025], ["Si", 0.4888, 0.495, 0.9996], ["Si", 0.6638, 0.8365, 0.9986], ["Si", 0.4988, 0.9996, 0.0], ["Si", 0.6651, 0.3406, 0.9994], ["Si", 0.8308, 0.6669, 0.001], ["Si", 0.837, 0.1724, 0.9989], ["C", 0.1651, 0.6707, 0.0146], ["C", 0.3324, 0.0009, 0.0155], ["C", 0.1651, 0.1678, 0.0138], ["C", 0.3293, 0.502, 0.014], ["C", 0.4966, 0.8323, 0.0135], ["C", 0.4987, 0.3353, 0.0154], ["C", 0.6614, 0.6653, 0.0123], ["C", 0.831, 0.0019, 0.0141], ["C", 0.6665, 0.171, 0.0122], ["C", 0.832, 0.5016, 0.0142], ["C", 0.9967, 0.8339, 0.0148], ["C", 0.0007, 0.3387, 0.0142], ["Si", 0.1667, 0.6672, 0.0574], ["Si", 0.3333, 0.9997, 0.0581], ["Si", 0.166, 0.1669, 0.0574], ["Si", 0.3325, 0.5006, 0.0572], ["Si", 0.4991, 0.8327, 0.0569], ["Si", 0.5001, 0.3338, 0.0579], ["Si", 0.6651, 0.6661, 0.0568], ["Si", 0.8328, 0.0003, 0.0571], ["Si", 0.6669, 0.1677, 0.0566], ["Si", 0.8331, 0.4998, 0.0574], ["Si", 0.9992, 0.8331, 0.0579], ["Si", 0.0004, 0.3346, 0.0571], ["C", 0.1667, 0.5, 0.0717], ["C", 0.3333, 0.8333, 0.0717], ["C", 0.1667, 1.0, 0.0717], ["C", 0.3333, 0.3333, 0.0717], ["C", 0.5, 0.6667, 0.0717], ["C", 0.5, 0.1667, 0.0717], ["C", 0.6667, 0.5, 0.0717], ["C", 0.8333, 0.8333, 0.0717], ["C", 0.6667, 1.0, 0.0717], ["C", 0.8333, 0.3333, 0.0717], ["C", 0.0, 0.6667, 0.0717], ["C", 0.0, 0.1667, 0.0717], ["Si", 0.1667, 0.5, 0.115], ["Si", 0.3333, 0.8333, 0.115], ["Si", 0.1667, 1.0, 0.115], ["Si", 0.3333, 0.3333, 0.115], ["Si", 0.5, 0.6667, 0.115], ["Si", 0.5, 0.1667, 0.115], ["Si", 0.6667, 0.5, 0.115], ["Si", 0.8333, 0.8333, 0.115], ["Si", 0.6667, 1.0, 0.115], ["Si", 0.8333, 0.3333, 0.115], ["Si", 0.0, 0.6667, 0.115], ["Si", 0.0, 0.1667, 0.115], ["C", 0.1667, 0.6667, 0.1293], ["C", 0.3333, 0.0, 0.1293], ["C", 0.1667, 0.1667, 0.1293], ["C", 0.3333, 0.5, 0.1293], ["C", 0.5, 0.8333, 0.1293], ["C", 0.5, 0.3333, 0.1293], ["C", 0.6667, 0.6667, 0.1293], ["C", 0.8333, 0.0, 0.1293], ["C", 0.6667, 0.1667, 0.1293], ["C", 0.8333, 0.5, 0.1293], ["C", 0.0, 0.8333, 0.1293], ["C", 0.0, 0.3333, 0.1293], ["Si", 0.1667, 0.6667, 0.1724], ["Si", 0.3333, 0.0, 0.1724], ["Si", 0.1667, 0.1667, 0.1724], ["Si", 0.3333, 0.5, 0.1724], ["Si", 0.5, 0.8333, 0.1724], ["Si", 0.5, 0.3333, 0.1724], ["Si", 0.6667, 0.6667, 0.1724], ["Si", 0.8333, 0.0, 0.1724], ["Si", 0.6667, 0.1667, 0.1724], ["Si", 0.8333, 0.5, 0.1724], ["Si", 0.0, 0.8333, 0.1724], ["Si", 0.0, 0.3333, 0.1724], ["C", 1.0, 0.5, 0.1867], ["C", 0.1667, 0.8333, 0.1867], ["C", 0.0, 0.0, 0.1867], ["C", 0.1667, 0.3333, 0.1867], ["C", 0.3333, 0.6667, 0.1867], ["C", 0.3333, 0.1667, 0.1867], ["C", 0.5, 0.5, 0.1867], ["C", 0.6667, 0.8333, 0.1867], ["C", 0.5, 1.0, 0.1867], ["C", 0.6667, 0.3333, 0.1867], ["C", 0.8333, 0.6667, 0.1867], ["C", 0.8333, 0.1667, 0.1867], ["Si", 1.0, 0.5, 0.2299], ["Si", 0.1667, 0.8333, 0.2299], ["Si", 0.0, 0.0, 0.2299], ["Si", 0.1667, 0.3333, 0.2299], ["Si", 0.3333, 0.6667, 0.2299], ["Si", 0.3333, 0.1667, 0.2299], ["Si", 0.5, 0.5, 0.2299], ["Si", 0.6667, 0.8333, 0.2299], ["Si", 0.5, 1.0, 0.2299], ["Si", 0.6667, 0.3333, 0.2299], ["Si", 0.8333, 0.6667, 0.2299], ["Si", 0.8333, 0.1667, 0.2299], ["C", 0.1667, 0.6667, 0.2443], ["C", 0.3333, 0.0, 0.2443], ["C", 0.1667, 0.1667, 0.2443], ["C", 0.3333, 0.5, 0.2443], ["C", 0.5, 0.8333, 0.2443], ["C", 0.5, 0.3333, 0.2443], ["C", 0.6667, 0.6667, 0.2443], ["C", 0.8333, 0.0, 0.2443], ["C", 0.6667, 0.1667, 0.2443], ["C", 0.8333, 0.5, 0.2443], ["C", 0.0, 0.8333, 0.2443], ["C", 0.0, 0.3333, 0.2443], ["H", 0.1667, 0.6667, 0.2687], ["H", 0.3333, 0.0, 0.2687], ["H", 0.1667, 0.1667, 0.2687], ["H", 0.3333, 0.5, 0.2687], ["H", 0.5, 0.8333, 0.2687], ["H", 0.5, 0.3333, 0.2687], ["H", 0.6667, 0.6667, 0.2687], ["H", 0.8333, 0.0, 0.2687], ["H", 0.6667, 0.1667, 0.2687], ["H", 0.8333, 0.5, 0.2687], ["H", 0.0, 0.8333, 0.2687], ["H", 0.0, 0.3333, 0.2687], ["Be", 0.0014, 0.1323, 0.7924], ["O", 0.1617, 0.3299, 0.9619], ["O", 0.0364, 0.1779, 0.7108], ["Be", 0.9574, 0.8486, 0.8738], ["O", 0.566, 0.9957, 0.8], ["O", 0.7406, 0.9285, 0.713], ["O", 0.042, 0.3931, 0.9148], ["Al", 0.8599, 0.635, 0.8401], ["O", 0.5463, 0.9336, 0.9032], ["Be", 0.0702, 0.7399, 0.89], ["O", 0.9089, 0.2866, 0.8216], ["Be", 0.9696, 0.4449, 0.8341], ["Al", 0.3056, 0.37, 0.932], ["O", 0.0331, 0.7609, 0.8563], ["O", 0.8349, 0.0375, 0.7996], ["O", 0.8441, 0.1887, 0.6635], ["Al", 0.5963, 0.8762, 0.8662], ["O", 0.5103, 0.5404, 0.8642], ["O", 0.8404, 0.4663, 0.8457], ["Be", 0.6934, 0.6594, 0.8925], ["O", 0.7752, 0.266, 0.7644], ["Al", 0.933, 0.5135, 0.6997], ["Al", 0.945, 0.3438, 0.7815], ["O", 0.2225, 0.4438, 0.7103], ["O", 0.6362, 0.7887, 0.6627], ["O", 0.4914, 0.3626, 0.7134], ["Al", 0.2768, 0.1636, 0.8175], ["O", 0.5016, 0.4862, 0.663], ["Al", 0.4247, 0.1225, 0.877], ["Be", 0.8326, 0.1241, 0.8281], ["O", 0.4047, 0.3551, 0.8129], ["O", 0.0504, 0.2673, 0.7701], ["Be", 0.4557, 0.6222, 0.8877], ["O", 0.4799, 0.9928, 0.9631], ["O", 0.1376, 0.8463, 0.7632], ["O", 0.8459, 0.0511, 0.9147], ["Al", 0.6701, 0.9132, 0.9266], ["Be", 0.6998, 0.6255, 0.7787], ["Al", 0.6607, 0.8881, 0.797], ["Be", 0.4332, 0.3577, 0.7459], ["Al", 0.159, 0.434, 0.8833], ["O", 0.4345, 0.3159, 0.9161], ["O", 0.2542, 0.991, 0.7149], ["O", 0.9886, 0.0086, 0.8707], ["Be", 0.6377, 0.6603, 0.8405], ["Al", 0.1694, 0.29, 0.7391], ["O", 0.2787, 0.7644, 0.8087], ["Al", 0.2766, 0.6382, 0.8346], ["Al", 0.2833, 0.0416, 0.7552], ["O", 0.9391, 0.8669, 0.7176], ["Al", 0.9225, 0.0037, 0.6985], ["O", 0.005, 0.526, 0.9625], ["O", 0.3578, 0.169, 0.9645], ["O", 0.1845, 0.708, 0.9066], ["O", 0.3227, 0.6402, 0.6627], ["Be", 0.6841, 0.3353, 0.8436], ["Al", 0.344, 0.5945, 0.733], ["Be", 0.8715, 0.7208, 0.6955], ["Al", 0.1583, 0.6977, 0.7757], ["O", 0.7601, 0.045, 0.8586], ["O", 0.8452, 0.6724, 0.9624], ["O", 0.3954, 0.7247, 0.8677], ["O", 0.6623, 0.1571, 0.7103], ["Be", 0.5153, 0.0526, 0.7231], ["O", 0.9895, 0.9972, 0.6628], ["Be", 0.3563, 0.4524, 0.7926], ["O", 0.2891, 0.1362, 0.8581], ["Al", 0.995, 0.8378, 0.9467], ["O", 0.8436, 0.7144, 0.7618], ["O", 0.3403, 0.0026, 0.9085], ["Be", 0.6506, 0.4775, 0.7237], ["Be", 0.7445, 0.5271, 0.9435], ["O", 0.6607, 0.8404, 0.9619], ["Al", 0.5653, 0.8649, 0.6919], ["O", 0.2758, 0.207, 0.7525], ["O", 0.8586, 0.1838, 0.9627], ["Be", 0.7769, 0.2979, 0.728], ["Be", 0.4884, 0.3284, 0.6791], ["Al", 0.3385, 0.0069, 0.9479], ["O", 0.3423, 0.4622, 0.7584], ["O", 0.3435, 0.1728, 0.6638], ["O", 0.4747, 0.0991, 0.7532], ["O", 0.4182, 0.9709, 0.8564], ["O", 0.5852, 0.4573, 0.7659], ["O", 0.0309, 0.5298, 0.7923], ["Al", 0.0094, 0.3045, 0.6871], ["Be", 0.5739, 0.407, 0.8007], ["O", 0.9977, 0.4834, 0.6642], ["Be", 0.4893, 0.3256, 0.9504], ["O", 0.6979, 0.5857, 0.8154], ["O", 0.6548, 0.3755, 0.9617], ["O", 0.0309, 0.6935, 0.713], ["O", 0.6139, 0.7919, 0.832], ["Al", 0.1475, 0.5676, 0.9366], ["O", 0.2464, 0.6826, 0.7428], ["O", 0.7885, 0.7221, 0.8635], ["O", 0.3421, 0.5384, 0.818], ["O", 0.4556, 0.4522, 0.9626], ["O", 0.1662, 0.863, 0.9631], ["O", 0.8617, 0.6653, 0.6633], ["O", 0.1593, 0.3457, 0.6602], ["O", 0.6103, 0.2844, 0.8118], ["O", 0.3004, 0.6516, 0.9615], ["O", 0.2166, 0.3376, 0.86], ["Al", 0.3613, 0.8511, 0.8922], ["O", 0.4927, 0.6816, 0.7092], ["O", 0.5871, 0.2886, 0.8732], ["O", 0.635, 0.2977, 0.6624], ["O", 0.7027, 0.6406, 0.7089], ["O", 0.5627, 0.0041, 0.6614], ["O", 0.9951, 0.987, 0.9629], ["O", 0.9952, 0.8104, 0.9082], ["O", 0.1046, 0.1168, 0.8116], ["Al", 0.6085, 0.1694, 0.7818], ["Be", 0.271, 0.4899, 0.6769], ["Be", 0.5799, 0.6337, 0.6855], ["Al", 0.9908, 0.2143, 0.9346], ["Al", 0.2324, 0.8116, 0.7098], ["Be", 0.2581, 0.0232, 0.681], ["O", 0.6384, 0.7576, 0.7699], ["O", 0.4309, 0.8944, 0.7104], ["Al", 0.3935, 0.9481, 0.8164], ["Be", 0.5712, 0.3963, 0.8956], ["O", 0.1156, 0.5224, 0.8541], ["O", 0.3275, 0.0509, 0.7996], ["Be", 0.8684, 0.0377, 0.8808], ["Be", 0.3708, 0.4385, 0.8422], ["Be", 0.9891, 0.7835, 0.7436], ["O", 0.7688, 0.4417, 0.7188], ["O", 0.146, 0.2157, 0.9135], ["O", 0.2055, 0.8668, 0.6654], ["O", 0.947, 0.3696, 0.7169], ["Al", 0.7484, 0.7866, 0.7363], ["O", 0.6966, 0.5371, 0.9111], ["Al", 0.1572, 0.1639, 0.8754], ["O", 0.3199, 0.5184, 0.9085], ["O", 0.6239, 0.7583, 0.8991], ["Be", 0.6702, 0.1687, 0.6756]]}, "definitions": "The barrier for holes is the channel's valence edge less the insulator's, and that for electrons is the insulator's conduction edge less the channel's. By our own rule, the glass's valence edge passes over one filled level for every 20 anions, which in oxides usually puts it 0.2 to 0.7 eV under the highest, and with nitrogen can put it further. Its conduction edge passes over up to as many empty levels that are spread over fewer than ten atoms.", "run_times": ["r²SCAN and HSE06 on the channel's crystal (8 atoms): 8 s on 16 vCPUs (Intel Xeon).", "melt, quench and vibrations of the glass with PET-MAD, 6 runs (135 atoms): 2,128 to 3,064 s each on 4 vCPUs (AMD EPYC).", "r²SCAN relaxation of the glass in the DFT code, 6 runs (135 atoms): 170 to 282 s each on 16 vCPUs (AMD EPYC, Intel Xeon).", "levels of the glass in the DFT code, once with HSE06 and twice with dielectric-dependent PBE0, 6 runs (135 atoms): 142 to 281 s each on 16 vCPUs (AMD EPYC, Intel Xeon).", "melt and quench of the insulator on the channel with PET-MAD, 10 runs (306 atoms): 1,136 to 3,053 s each on 16 vCPUs (AMD EPYC, Intel Xeon).", "r²SCAN relaxation of the stack in the DFT code, 10 runs (402 atoms): 158 to 465 s each on 16 vCPUs (Intel Xeon)."]}